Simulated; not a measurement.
{"formula": "Sc5Ga2Te2", "space_group": "Cmce", "property": "orbital make-up of the electronic states", "method": {"name": "r²SCAN, with Löwdin's projections of the states", "program": "our DFT code", "known_error": "In our tests on 61 crystals, our DFT code and VASP agreed within 0.05 eV on a centre and 1 point on a share nine times in ten, but another choice of orbitals often changes a share by 10 to 60% of itself, and typically moves a centre by 0.1 eV, or by 0.3 for an early metal's d and 0.7 for a metal's p."}, "notes": ["Our DFT code projects the states on free atoms' orbitals, made orthogonal by Löwdin's method, and our own script averages over energy, so counts and shares are approximate.", "A shell's centre is the mean energy of the middle 80% of its filled states, over all its element's atoms, and its marks are the means around their 10% and 90% points. Its count includes its share of the bonds, so a formally empty shell has one too.", "Energies are from the Fermi level, and states are counted down to −17 eV. A shell may have gaps between its marks, so its centre is a mean and needn't be a level. Weight in a distant band can pull a mark far out, and the centre too.", "Densities of states are of both spins, and are converged to about 5%, except beside narrow peaks and in dips. Those at the Fermi level are averaged over about 0.1 eV, so beside a steep edge they take in its tail.", "The rest of the states lies in shells that aren't named, such as most elements' outer s, or in no orbital, as between the atoms. Most metals' empty p shells aren't projected on, so their neighbours' counts and shares take in part of that weight.", "The d shell of Sc is wide enough to take in part of the neighbours' states, so its weight in the filled states and at the Fermi level can be too high.", "These states are calculated without spin–orbit coupling, which would split Te 5p."], "caution": "The crystal's structure or ground state is in some doubt; see the notes after the results.", "values": {"filled_shells": {"Sc 3d": {"electrons_per_atom": 1.9, "centre_eV": -1.9, "lower_mark_eV": -5.8, "upper_mark_eV": -0.2}, "Ga 4s": {"electrons_per_atom": 1.2, "centre_eV": -6.62, "lower_mark_eV": -8.1, "upper_mark_eV": -4.2}, "Ga 4p": {"electrons_per_atom": 2.8, "centre_eV": -2.08, "lower_mark_eV": -5.4, "upper_mark_eV": -1.0}, "Te 5s": {"electrons_per_atom": 1.7, "centre_eV": -12.64, "lower_mark_eV": -13.1, "upper_mark_eV": -11.2}, "Te 5p": {"electrons_per_atom": 4.6, "centre_eV": -4.33, "lower_mark_eV": -5.6, "upper_mark_eV": -2.7}}, "states_at_the_fermi_level_per_eV_per_atom": 0.42, "mean_states_per_eV_per_atom_in_ranges_from_the_fermi_level": {"−1.5 to 0 eV": 0.58, "−0.3 to 0 eV": 0.52, "0 to 0.3 eV": 0.64, "0 to 1.5 eV": 0.85}, "shares_at_the_fermi_level_percent": {"Sc 3d": 87, "Ga 4p": 3, "Te 5p": 2, "the rest": 8}, "states_at_the_fermi_level_per_eV_per_atom_of_its_element": {"Sc 3d": 0.66, "Ga 4s": 0.004, "Ga 4p": 0.064, "Te 5s": 0.005, "Te 5p": 0.035}}, "structure": {"cell": {"a": 14.457, "b": 7.448, "c": 7.428}, "sites": [["Sc", "4a", 0, 0, 0], ["Sc", "16g", 0.125, 0.1662, 0.3316], ["Ga", "8f", 0, 0.1275, 0.6257], ["Te", "8d", 0.2058, 0, 0]], "relaxed_in": "r²SCAN", "starting_structure": "a calculated one from the Alexandria database"}, "ground_state": {"method": "r²SCAN", "program": "our DFT code", "energy_above_hull_meV_per_atom": 0, "magnetic_order": "ferromagnetic"}, "notes_on_the_results": {"notes": ["Within 1.5 eV of the Fermi level the density of states, per eV and atom and averaged over about 0.1 eV, is highest (1.05) at −1.10 eV. It stays above half of that from −1.83 to −0.88 eV, which reaches beyond those 1.5 eV. Within 1.5 eV of the Fermi level it is lowest (0.21) at −0.70 eV.", "The remaining notes are on the crystal's structure and ground state.", "DFT often gives a metal weak moments that the real one lacks, so this one's may not be real."]}, "run_times": {"this_property": ["Our DFT code, r²SCAN single point with density of states (18 atoms, 180 k-points, 900-point k-mesh for the density of states, spin-polarised): 2.5 min on 16 vCPUs (AMD EPYC)."]}}